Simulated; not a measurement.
{"material": "amorphous SiO₂/largely crystalline HfO₂ with an oxide layer of 50% Dy and 50% P", "family": "dipole layers between amorphous silica and largely crystalline hafnia", "design": {"dopant": "Dy", "codopant": "P", "share": 50}, "added_cations_1e14_per_cm2": {"Dy": 3.63, "P": 3.63}, "method": "Learned potentials made this structure. NEP89 quenched the two films, and PET-MAD relaxed them, and then, with every mass set to 25 u, melted the middle of the stack at 5000 K, held it at 3200 K for 4.5 ps, cooled it to 1400 K in 9 ps and then to 100 K, and relaxed it. r²SCAN in our DFT code at 500 eV (PAW, Γ point, dipole correction) then relaxed it for up to 12 steps, towards 0.12 eV/Å. Atoms tagged 0 stayed where the potentials put them, and those tagged 2 moved as one body. The undoped stacks' and crystalline oxides' values were calculated beforehand in our DFT code, with the same PAW files. A threshold shift is the vacuum step of a blank, which is the same stack with a layer of HfO₂, less this stack's. The learned potential is poor for open 4f shells, so it melted Y in place of Dy, and only the DFT relaxation tells the two apart. There Dy is trivalent, with its 4f electrons held in the core, so their levels are left out of the gap. In trials with P alone, no chain of bonds joined the silica to the hafnia in 3 of 16 cells. The shift of such a cell is that of two separate faces with the oxide between them, and not of a bonded gate stack.", "check_against_measurements": "This method missed its check: for six elements, differences between mean shifts were 0.32 V off, where 0.25 was allowed and predicting no change gives 0.44. That supports a large change's direction, and not its size. The other quantities are unchecked. Measured with Dy alone, in other stacks: about −0.25 V from a 1 nm cap, of which an unknown share reached the interface (Van Elshocht et al., Journal of Vacuum Science and Technology B 27, 209, 2009). No measured shift was compared for P.", "limits": "There is no silicon channel, gate metal or fixed charge, and the layer was put at the interface by hand. The potentials have no explicit long-range electrostatics. PET-MAD's energies favour large dipoles more than r²SCAN's do, so it probably exaggerates differences between layers. The slab's free faces can set its gap. The melt's height is fixed by an assumed volume for each oxide, which the added thickness mostly repeats.", "note": "This is one small glass. Its step scatters from glass to glass by 0.6 to 1.2 V, depending on the layer, so only the mean of many is a prediction. A state's shares are as our DFT code divides it among the atoms, and another division would give other shares.", "caution": "Some of these results are doubtful; see the notes after them.", "zero_of_the_shifts": "The blank only adds HfO₂ to HfO₂, which should shift nothing, yet its vacuum step lies 0.26 ± 0.05 V from that of the stack with no layer, for an unknown cause. So the zero of these shifts is unsure by about that much, and those from the blank were mostly more negative than the measured ones. This layer's mean shift is negative from the blank and positive from the stack with no layer, so the calculation doesn't show which way it moves a threshold.", "threshold_shift_of_all_cells_V": {"mean": -0.204, "standard_error": 0.08, "cells": 128, "mean_from_the_stack_with_no_layer": 0.061}, "r2SCAN": {"vacuum_step_hafnia_less_silica_eV": -0.088, "slab_gap_eV": 4.223, "highest_filled_state_shares": {"O": 0.95, "Si": 0.0, "Hf": 0.02, "Dy": 0.02, "P": 0.01}, "lowest_empty_state_shares": {"O": 0.69, "Si": 0.28, "Hf": 0.0, "Dy": 0.02, "P": 0.0}, "threshold_shift_V": -0.708, "largest_force_left_eV_per_angstrom": 0.064, "dopants": {"Dy": {"effective_coordination_number": 5.31, "oxygen_bond_angstrom": 2.249, "share_of_its_oxygens_on_Si": 0.05, "share_of_its_oxygens_on_Hf": 0.57}, "P": {"effective_coordination_number": 3.93, "oxygen_bond_angstrom": 1.54, "share_of_its_oxygens_on_Si": 0.0, "share_of_its_oxygens_on_Hf": 0.4}}, "Si_O_Si_bridges": 48, "oxygens_on_one_Si": 0, "O_O_bonds": 0}, "structure_from_the_learned_potentials": {"cell_angstrom": [10.5, 10.5, 30.0], "elements": "O Si O O Si O O O Si O O O Si Si O O Si O O Si Si Si O O O O O O O Si Si O O Si O Si Si O Si O O O O O O O Si O O Si O Si O Si O Si O O O Si O O O Si O O Si Si O O O O O O Hf O O Hf O Hf O Hf O O Hf O O O O O O Hf O O Hf Hf O O Hf O Hf O O O O O O Hf Hf Hf O Hf O Hf Hf O Hf O O O O Hf O O O Hf Hf O O Hf O O O Hf O O Hf O O O Hf O O O O Dy O P O O O P Dy O Dy O P O Dy O O O O P O O O O", "tags": "111010011110011110000000011011011100110100001000111110100110100100001011222122221211212122112121111122112111112221121122112212211222121112221221111111111111111111111111", "positions_angstrom": [[3.917, 7.759, 17.512], [9.716, 9.474, 12.088], [5.98, 6.192, 9.197], [5.727, 4.44, 7.42], [4.124, 8.2, 11.797], [9.86, 3.636, 6.021], [4.069, 10.345, 7.759], [7.554, 7.882, 10.545], [0.741, 1.58, 11.941], [6.858, 3.906, 9.811], [5.633, 8.036, 12.436], [3.89, 1.062, 5.417], [5.192, 7.603, 6.205], [6.166, 1.196, 10.959], [0.955, 4.685, 10.084], [3.226, 5.733, 9.215], [1.629, 5.976, 9.333], [2.062, 2.992, 5.769], [9.553, 6.292, 6.179], [6.739, 4.906, 8.578], [4.602, 10.347, 6.214], [10.162, 10.208, 6.647], [0.714, 2.523, 7.957], [4.682, 3.587, 5.333], [3.867, 2.398, 7.675], [8.292, 9.031, 12.759], [2.258, 1.331, 12.394], [0.279, 1.008, 5.849], [8.954, 2.363, 9.282], [8.507, 8.646, 9.468], [3.622, 2.554, 6.056], [1.294, 7.241, 10.334], [4.88, 1.557, 11.882], [6.965, 8.727, 11.81], [6.201, 0.14, 6.382], [4.479, 6.776, 9.048], [1.327, 7.177, 11.947], [0.61, 1.412, 10.351], [4.22, 1.172, 8.701], [3.218, 0.988, 9.958], [7.399, 4.626, 5.445], [4.439, 8.884, 5.507], [8.222, 4.952, 7.892], [5.248, 6.187, 5.41], [5.699, 1.351, 9.392], [1.017, 6.368, 7.886], [5.783, 4.693, 5.828], [9.318, 7.638, 8.514], [0.582, 5.783, 12.412], [0.147, 4.48, 11.495], [3.616, 9.712, 11.914], [3.503, 0.771, 11.554], [10.256, 0.428, 12.562], [8.778, 4.847, 6.345], [6.53, 10.157, 11.22], [7.301, 9.563, 6.884], [8.658, 9.953, 6.105], [0.46, 3.126, 12.323], [2.878, 7.304, 12.421], [10.303, 7.266, 7.27], [7.466, 2.067, 11.393], [10.142, 0.188, 8.201], [4.367, 7.405, 7.575], [8.145, 3.177, 10.425], [7.586, 9.566, 8.487], [0.325, 8.695, 6.616], [10.347, 1.604, 8.968], [0.586, 2.57, 6.341], [9.065, 4.311, 11.147], [6.732, 8.081, 6.482], [9.55, 9.432, 10.477], [4.281, 7.868, 10.218], [8.772, 9.424, 22.653], [5.272, 6.701, 22.852], [1.773, 8.175, 24.238], [8.288, 7.7, 19.517], [3.514, 1.779, 24.662], [0.019, 0.338, 23.132], [5.266, 4.171, 22.656], [0.019, 5.587, 23.139], [1.92, 2.611, 18.797], [5.275, 8.174, 24.242], [3.506, 5.324, 21.023], [4.118, 0.409, 14.837], [7.02, 0.337, 23.139], [3.461, 8.066, 20.899], [7.018, 1.776, 24.667], [8.66, 5.08, 18.912], [0.022, 9.47, 24.605], [1.77, 6.7, 22.85], [8.716, 2.502, 18.484], [8.743, 3.876, 20.495], [1.769, 1.451, 22.846], [6.962, 10.298, 20.841], [8.766, 2.923, 24.243], [1.714, 9.11, 20.542], [3.539, 0.114, 20.996], [5.036, 10.289, 18.89], [6.993, 1.13, 18.901], [5.546, 7.604, 19.625], [1.767, 2.923, 24.239], [7.026, 9.47, 24.615], [10.5, 2.776, 20.533], [1.971, 7.671, 15.78], [3.522, 7.031, 24.662], [10.49, 8.094, 20.779], [3.513, 2.773, 20.751], [5.295, 3.8, 20.479], [0.089, 1.24, 19.236], [3.559, 6.688, 19.399], [0.019, 1.776, 24.663], [3.52, 5.588, 23.137], [8.771, 6.701, 22.851], [3.483, 1.29, 19.267], [1.811, 3.965, 20.506], [8.769, 1.454, 22.85], [9.322, 3.192, 16.674], [1.805, 7.732, 19.062], [3.524, 9.473, 24.613], [0.024, 7.028, 24.666], [1.734, 0.049, 19.126], [8.865, 9.27, 20.571], [5.278, 9.421, 22.657], [5.27, 1.45, 22.853], [7.002, 5.278, 20.956], [8.773, 8.174, 24.24], [7.02, 5.586, 23.14], [0.049, 5.252, 20.96], [2.037, 5.238, 18.927], [3.52, 0.337, 23.136], [7.01, 4.219, 24.617], [1.776, 9.422, 22.652], [9.821, 1.948, 15.031], [5.266, 2.925, 24.241], [7.099, 2.698, 20.566], [0.027, 0.114, 21.022], [5.125, 9.264, 20.603], [8.761, 4.173, 22.658], [7.024, 7.027, 24.667], [1.767, 4.172, 22.656], [6.944, 6.262, 19.072], [0.012, 4.219, 24.613], [3.515, 4.222, 24.614], [3.498, 5.749, 16.083], [0.152, 1.27, 17.127], [10.465, 7.878, 15.11], [6.78, 0.53, 17.082], [3.104, 1.198, 15.612], [10.031, 9.938, 15.454], [5.142, 5.143, 18.956], [3.052, 2.692, 15.473], [8.305, 6.294, 16.176], [2.456, 4.1, 17.05], [8.424, 6.972, 14.819], [5.085, 9.748, 16.625], [7.099, 6.702, 17.028], [3.454, 7.277, 16.081], [8.243, 4.745, 16.004], [10.424, 6.579, 19.153], [5.238, 2.347, 18.922], [4.406, 8.051, 15.185], [1.618, 0.672, 15.159], [0.384, 4.188, 16.778], [0.123, 0.804, 15.67], [8.899, 0.054, 19.05], [0.359, 8.351, 12.635], [9.638, 6.768, 16.889], [3.344, 0.776, 17.089]]}, "structure_after_r2SCAN": {"cell_angstrom": [10.5, 10.5, 30.0], "elements": "O Si O O Si O O O Si O O O Si Si O O Si O O Si Si Si O O O O O O O Si Si O O Si O Si Si O Si O O O O O O O Si O O Si O Si O Si O Si O O O Si O O O Si O O Si Si O O O O O O Hf O O Hf O Hf O Hf O O Hf O O O O O O Hf O O Hf Hf O O Hf O Hf O O O O O O Hf Hf Hf O Hf O Hf Hf O Hf O O O O Hf O O O Hf Hf O O Hf O O O Hf O O Hf O O O Hf O O O O Dy O P O O O P Dy O Dy O P O Dy O O O O P O O O O", "tags": "111010011110011110000000011011011100110100001000111110100110100100001011222122221211212122112121111122112111112221121122112212211222121112221221111111111111111111111111", "positions_angstrom": [[3.412, 7.61, 17.436], [9.705, 9.465, 12.078], [5.981, 6.192, 9.184], [5.727, 4.44, 7.42], [4.111, 8.175, 11.798], [9.86, 3.636, 6.021], [4.069, 10.345, 7.759], [7.544, 7.852, 10.532], [0.73, 1.57, 11.939], [6.856, 3.9, 9.802], [5.62, 8.019, 12.436], [3.89, 1.062, 5.417], [5.192, 7.603, 6.205], [6.166, 1.162, 10.96], [0.953, 4.681, 10.083], [3.224, 5.735, 9.208], [1.625, 5.977, 9.34], [2.062, 2.992, 5.769], [9.553, 6.292, 6.179], [6.739, 4.906, 8.578], [4.602, 10.347, 6.214], [10.162, 10.208, 6.647], [0.714, 2.523, 7.957], [4.682, 3.587, 5.333], [3.867, 2.398, 7.675], [8.293, 8.971, 12.753], [2.243, 1.302, 12.383], [0.279, 1.008, 5.849], [8.947, 2.356, 9.27], [8.496, 8.637, 9.47], [3.622, 2.554, 6.056], [1.277, 7.236, 10.332], [4.884, 1.508, 11.891], [6.959, 8.69, 11.807], [6.201, 0.14, 6.382], [4.479, 6.776, 9.048], [1.311, 7.172, 11.949], [0.613, 1.416, 10.344], [4.22, 1.172, 8.701], [3.219, 0.994, 9.955], [7.399, 4.626, 5.445], [4.439, 8.884, 5.507], [8.222, 4.952, 7.892], [5.248, 6.187, 5.41], [5.698, 1.335, 9.391], [1.017, 6.368, 7.886], [5.783, 4.693, 5.828], [9.318, 7.638, 8.514], [0.541, 5.785, 12.407], [0.139, 4.472, 11.493], [3.598, 9.684, 11.879], [3.493, 0.748, 11.554], [10.219, 0.43, 12.53], [8.778, 4.847, 6.345], [6.551, 10.126, 11.205], [7.301, 9.563, 6.884], [8.658, 9.953, 6.105], [0.469, 3.121, 12.318], [2.869, 7.266, 12.39], [10.303, 7.266, 7.27], [7.456, 2.049, 11.38], [10.142, 0.188, 8.201], [4.367, 7.405, 7.575], [8.137, 3.162, 10.422], [7.586, 9.566, 8.487], [0.325, 8.695, 6.616], [10.347, 1.604, 8.968], [0.586, 2.57, 6.341], [9.062, 4.29, 11.139], [6.732, 8.081, 6.482], [9.524, 9.436, 10.469], [4.295, 7.864, 10.214], [8.26, 9.113, 22.563], [4.76, 6.39, 22.763], [1.261, 7.864, 24.148], [7.792, 7.427, 19.415], [3.002, 1.468, 24.572], [-0.493, 0.028, 23.042], [4.753, 3.861, 22.566], [-0.493, 5.277, 23.049], [1.421, 2.367, 18.724], [4.762, 7.863, 24.153], [3.02, 5.05, 20.923], [3.678, 0.202, 14.786], [6.508, 0.026, 23.05], [2.963, 7.797, 20.797], [6.506, 1.466, 24.577], [8.159, 4.818, 18.795], [-0.49, 9.159, 24.516], [1.258, 6.39, 22.76], [8.294, 2.267, 18.449], [8.248, 3.605, 20.385], [1.257, 1.14, 22.756], [6.46, 10.018, 20.78], [8.254, 2.613, 24.153], [1.208, 8.843, 20.443], [3.042, -0.172, 20.902], [4.594, 10.072, 18.815], [6.474, 0.884, 18.852], [5.06, 7.353, 19.523], [1.254, 2.612, 24.15], [6.513, 9.16, 24.526], [10.006, 2.492, 20.482], [1.568, 7.505, 15.592], [3.01, 6.72, 24.572], [9.986, 7.818, 20.673], [3.001, 2.503, 20.684], [4.773, 3.562, 20.381], [-0.431, 0.972, 19.171], [3.058, 6.444, 19.302], [-0.494, 1.465, 24.573], [3.008, 5.277, 23.047], [8.259, 6.39, 22.762], [2.978, 1.044, 19.206], [1.296, 3.696, 20.425], [8.257, 1.143, 22.76], [8.864, 2.95, 16.615], [1.305, 7.49, 18.951], [3.012, 9.162, 24.524], [-0.489, 6.717, 24.577], [1.236, -0.195, 19.046], [8.354, 8.99, 20.484], [4.765, 9.11, 22.567], [4.758, 1.139, 22.763], [6.488, 5.003, 20.835], [8.261, 7.864, 24.15], [6.507, 5.275, 23.051], [-0.471, 4.97, 20.858], [1.528, 4.994, 18.863], [3.007, 0.026, 23.046], [6.498, 3.908, 24.527], [1.264, 9.111, 22.563], [9.395, 1.74, 14.941], [4.754, 2.614, 24.152], [6.59, 2.432, 20.451], [-0.485, -0.178, 20.925], [4.628, 8.996, 20.517], [8.248, 3.862, 22.569], [6.512, 6.716, 24.578], [1.254, 3.861, 22.566], [6.449, 6.002, 18.952], [-0.5, 3.908, 24.523], [3.003, 3.911, 24.524], [3.018, 5.563, 16.067], [-0.35, 0.982, 17.048], [10.038, 7.655, 14.992], [6.311, 0.378, 16.997], [2.659, 0.992, 15.552], [9.6, 9.717, 15.289], [4.624, 4.897, 18.832], [2.608, 2.482, 15.4], [7.885, 6.05, 16.062], [2.019, 3.864, 17.018], [8.021, 6.708, 14.693], [4.64, 9.566, 16.564], [6.676, 6.46, 16.904], [3.022, 7.091, 16.003], [7.83, 4.506, 15.904], [9.928, 6.314, 19.067], [4.709, 2.129, 18.833], [4.04, 7.809, 15.132], [1.18, 0.471, 15.092], [-0.059, 3.916, 16.724], [-0.327, 0.582, 15.577], [8.371, -0.203, 18.976], [0.334, 8.344, 12.597], [9.214, 6.545, 16.771], [2.885, 0.57, 17.026]]}, "notes_on_the_results": {"known_limit": "Where our DFT code holds a lanthanide's 4f shell in the core, it uses pslibrary's PAW files with an added f projector. That projector was set by agreement with VASP, so a repeat in VASP isn't wholly independent. "}, "run_times": ["melt and quench of 2 cells with the learned potential PET-MAD, 64 runs (168 atoms): 2,572 to 6,268 s each on 4 vCPUs (AMD EPYC, Intel Xeon).", "r²SCAN relaxation in our DFT code, 128 runs (168 atoms): 143 to 1,090 s each on 16 vCPUs (AMD EPYC, Intel Xeon).", "HSE06 single point in our DFT code, 4 runs (168 atoms): 658 to 1,428 s each on 16 vCPUs (AMD EPYC, Intel Xeon)."]}